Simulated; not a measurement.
{"formula": "Nb3Se2S4", "space_group": "P3m1", "property": "band gap", "method": {"name": "HSE06, without phonons or spin–orbit coupling", "program": "dft", "known_error": "In our tests HSE06 left no gap in two magnets that are measured to have one of about 1 eV or more."}, "notes": ["The calculation keeps the crystal's symmetry, so it could miss a gap that needs orbitals or charges to order, or atoms to pair.", "Spin–orbit coupling, which is left out, can open a gap in a partly filled 4d or 5d shell.", "An atomic sphere holds only a third to three quarters of a 4d or 5d ion's spin.", "The remaining notes are on the crystal's structure and ground state.", "r²SCAN+rVV10 can give a metal moments that are too large, or that the real one lacks, and can choose the wrong order."], "caution": "The crystal's structure or ground state is in some doubt; see the notes after the results.", "structure": {"cell": {"a": 3.384, "c": 19.312}, "sites": [["Nb", "1a", 0, 0, 0], ["Nb", "1a", 0, 0, 0.3546], ["Nb", "1b", "1/3", "2/3", 0.6712], ["Se", "1b", "1/3", "2/3", 0.0879], ["Se", "1b", "1/3", "2/3", 0.9121], ["S", "1a", 0, 0, 0.5912], ["S", "1a", 0, 0, 0.7515], ["S", "1b", "1/3", "2/3", 0.2744], ["S", "1b", "1/3", "2/3", 0.4346]], "relaxed_in": "r²SCAN+rVV10", "starting_structure": "a calculated one from the Alexandria database"}, "values": {"band_gap_eV": 0.0, "sizes_of_the_largest_moments_within_atomic_spheres_μB": {"Nb": 0.58}}, "ground_state": {"method": "r²SCAN+rVV10", "program": "dft", "energy_above_hull_meV_per_atom": 31, "band_gap_eV": 0.0, "magnetic_order": "ferromagnetic", "kind_of_order_is_decided_in_this_method": false}, "notes_on_the_results": {"notes": ["It isn't counted as a half-metal in HSE06: the minority spin has a gap of 0.63 eV, but the Fermi level lies at or beyond its upper edge.", "The remaining notes are on the crystal's structure and ground state.", "The magnetic order is undecided, since the lowest states are too close to rank with confidence."]}, "run_times": {"this_property": ["HSE06 single point with band energies (9 atoms, 144 k-points, bands at 5 k-points, spin-polarised): 1.8 min on 16 vCPUs (AMD EPYC).", "HSE06 single point with band energies (9 atoms, 144 k-points, bands at 5 k-points, spin-polarised): 74 s on 32 vCPUs (AMD EPYC).", "PBEsol+U single point, 4 runs (9 atoms, 25 k-points, spin-polarised): 6 to 11 s each on 4 vCPUs (AMD EPYC), summing to 35 s.", "PBEsol+U search for the lowest filling of the orbitals (9 atoms, 25 k-points, spin-polarised, light settings): 33 s on 4 vCPUs (AMD EPYC).", "Together these used 72 vCPU-minutes."]}}